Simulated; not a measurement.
{"series": "Quadrupole couplings: perfect cells of amorphous Ga–Zn oxide (Ga:Zn = 1:2)", "what_changes": "the cell, or the atom", "about": "These values are gathered from the members' own records, and the series may have further members that aren't given here. A pair of members is compared in the methods that have both. The methods disagree on it if two put it in opposite orders, each by more than any stated margin, and it's otherwise too close to tell if one is within that margin. Signs are counted likewise. A percentage is null where the mean size is within the margin. Agreement between methods doesn't show that they're right.", "quantities": [{"quantity": "the mean size of ⁷¹Ga's C_Q over a cell's atoms, in MHz", "methods_and_checks": ["Plane-wave PAW DFT in VASP 6.6.1, with the potentials In_d, Ga_d_GW, Zn, O and H, at 450 eV, in a periodic amorphous cell of about 72 metal atoms, made self-consistent at the one k-point (¼, ¼, ¼). Each run begins with a rough one in PBEsol, which in a charged cell gives a BRMIX warning, as it starts from neutral atoms. Every run is a single point at a structure that r²SCAN relaxed in our DFT code, in a cell that a learned potential had quenched. r²SCAN and LAK are meta-GGAs, and HSE06 is a screened hybrid. A quadrupole coupling, as NMR sees it, is C_Q = eQV_zz/h, where V_zz is the largest principal value in size of the electric field gradient at the nucleus, with the atoms at rest and no spin. η is that tensor's asymmetry, from 0 to 1, and near 1 the sign of C_Q means little. Q is 2.85783 for ²H, −25.58 for ¹⁷O, 772 for ¹¹⁵In, 107 for ⁷¹Ga and 122 for ⁶⁷Zn, in mb (Pyykkö, Mol. Phys. 116, 1328, 2018), the last good to 8%. The cores are frozen, so their polarisation is left out. Semicore r²SCAN frees the s and p shells under the metals' d shells, with their _sv_GW potentials at 520 eV. In, Ga and Zn count as bonded to O within 2.65, 2.35 and 2.5 Å, and to H within 2.45, 2.2 and 2.25, and H to O within 1.3. Against PySCF's r²SCAN with all electrons in 11 small molecules, the gradients at In, Ga and Zn were on average 10 to 12% too small with the usual potentials, and 2 to 4% with semicore ones, which free the next s and p shells. With either they were about 4% too small at O, and 3% too large at H. In four cells of amorphous InGaZnO₄, semicore potentials raised In's by 10%, Ga's by 9% and Zn's by 4%. No value here is corrected for that. In five defects' cells with the usual potentials, a cutoff of 600 eV or four k-points moved an element's in r²SCAN by under 1% on average. No larger cell was tried, and no second code has repeated a film. Against seven measured couplings of Zn, Ga and O in crystalline oxides and hydroxides, r²SCAN's median miss was 20%, which misses our bar of 15%, LAK's 20% and HSE06's 18%. r²SCAN's were 20 to 26% too small at three Ga, 43% at the one Zn, and up to 17% too large at three O. With semicore potentials, which we tried afterwards, its median miss was 18%. We found none at In or H, or in a film."], "members": [{"member": "cell 1", "r²SCAN": 14.7, "LAK": 14.8, "HSE06": 15.4, "semicore r²SCAN": 16.1}, {"member": "cell 2", "r²SCAN": 16.8, "LAK": 16.9, "HSE06": 17.5, "semicore r²SCAN": 18.5}, {"member": "cell 3", "r²SCAN": 14.0, "LAK": 14.0, "HSE06": 14.6, "semicore r²SCAN": 15.4}, {"member": "cell 4", "r²SCAN": 14.5, "LAK": 14.5, "HSE06": 15.1, "semicore r²SCAN": 15.7}, {"member": "cell 5", "r²SCAN": 16.0, "LAK": 16.1, "HSE06": 16.6, "semicore r²SCAN": 17.3}, {"member": "cell 6", "r²SCAN": 15.7, "LAK": 15.7, "HSE06": 16.3, "semicore r²SCAN": 17.2}, {"member": "cell 7", "r²SCAN": 14.5, "LAK": 14.6, "HSE06": 15.1, "semicore r²SCAN": 15.8}], "agreement": {"margin": 0.2, "all methods": {"on_each_member's_sign": {"agree": 7, "disagree": 0}, "on_each_pair's_order": {"agree": 17, "disagree": 0, "too_close_to_tell": 4}}, "LAK against r²SCAN": {"on_each_member's_sign": {"agree": 7, "disagree": 0}, "on_each_pair's_order": {"agree": 18, "disagree": 0, "too_close_to_tell": 3}, "mean_difference": 0.0571, "mean_absolute_difference_as_percent_of_the_mean_size": 0.4, "mean_absolute_difference_in_changes_between_members_as_percent_of_their_mean_size": 4.8}, "HSE06 against r²SCAN": {"on_each_member's_sign": {"agree": 7, "disagree": 0}, "on_each_pair's_order": {"agree": 18, "disagree": 0, "too_close_to_tell": 3}, "mean_difference": 0.629, "mean_absolute_difference_as_percent_of_the_mean_size": 4.1, "mean_absolute_difference_in_changes_between_members_as_percent_of_their_mean_size": 4.0}, "semicore r²SCAN against r²SCAN": {"on_each_member's_sign": {"agree": 7, "disagree": 0}, "on_each_pair's_order": {"agree": 17, "disagree": 0, "too_close_to_tell": 4}, "mean_difference": 1.4, "mean_absolute_difference_as_percent_of_the_mean_size": 9.2, "mean_absolute_difference_in_changes_between_members_as_percent_of_their_mean_size": 15.9}}}, {"quantity": "the mean size of ⁶⁷Zn's C_Q over a cell's atoms, in MHz", "methods_and_checks": ["Plane-wave PAW DFT in VASP 6.6.1, with the potentials In_d, Ga_d_GW, Zn, O and H, at 450 eV, in a periodic amorphous cell of about 72 metal atoms, made self-consistent at the one k-point (¼, ¼, ¼). Each run begins with a rough one in PBEsol, which in a charged cell gives a BRMIX warning, as it starts from neutral atoms. Every run is a single point at a structure that r²SCAN relaxed in our DFT code, in a cell that a learned potential had quenched. r²SCAN and LAK are meta-GGAs, and HSE06 is a screened hybrid. A quadrupole coupling, as NMR sees it, is C_Q = eQV_zz/h, where V_zz is the largest principal value in size of the electric field gradient at the nucleus, with the atoms at rest and no spin. η is that tensor's asymmetry, from 0 to 1, and near 1 the sign of C_Q means little. Q is 2.85783 for ²H, −25.58 for ¹⁷O, 772 for ¹¹⁵In, 107 for ⁷¹Ga and 122 for ⁶⁷Zn, in mb (Pyykkö, Mol. Phys. 116, 1328, 2018), the last good to 8%. The cores are frozen, so their polarisation is left out. Semicore r²SCAN frees the s and p shells under the metals' d shells, with their _sv_GW potentials at 520 eV. In, Ga and Zn count as bonded to O within 2.65, 2.35 and 2.5 Å, and to H within 2.45, 2.2 and 2.25, and H to O within 1.3. Against PySCF's r²SCAN with all electrons in 11 small molecules, the gradients at In, Ga and Zn were on average 10 to 12% too small with the usual potentials, and 2 to 4% with semicore ones, which free the next s and p shells. With either they were about 4% too small at O, and 3% too large at H. In four cells of amorphous InGaZnO₄, semicore potentials raised In's by 10%, Ga's by 9% and Zn's by 4%. No value here is corrected for that. In five defects' cells with the usual potentials, a cutoff of 600 eV or four k-points moved an element's in r²SCAN by under 1% on average. No larger cell was tried, and no second code has repeated a film. Against seven measured couplings of Zn, Ga and O in crystalline oxides and hydroxides, r²SCAN's median miss was 20%, which misses our bar of 15%, LAK's 20% and HSE06's 18%. r²SCAN's were 20 to 26% too small at three Ga, 43% at the one Zn, and up to 17% too large at three O. With semicore potentials, which we tried afterwards, its median miss was 18%. We found none at In or H, or in a film."], "members": [{"member": "cell 1", "r²SCAN": 21.5, "LAK": 21.9, "HSE06": 22.1, "semicore r²SCAN": 22.2}, {"member": "cell 2", "r²SCAN": 21.9, "LAK": 22.3, "HSE06": 22.4, "semicore r²SCAN": 22.8}, {"member": "cell 3", "r²SCAN": 21.6, "LAK": 21.9, "HSE06": 22.1, "semicore r²SCAN": 22.4}, {"member": "cell 4", "r²SCAN": 25.9, "LAK": 26.3, "HSE06": 26.4, "semicore r²SCAN": 26.7}, {"member": "cell 5", "r²SCAN": 25.8, "LAK": 26.2, "HSE06": 26.4, "semicore r²SCAN": 26.5}, {"member": "cell 6", "r²SCAN": 22.0, "LAK": 22.4, "HSE06": 22.5, "semicore r²SCAN": 22.7}, {"member": "cell 7", "r²SCAN": 23.8, "LAK": 24.2, "HSE06": 24.4, "semicore r²SCAN": 24.7}], "agreement": {"margin": 0.2, "all methods": {"on_each_member's_sign": {"agree": 7, "disagree": 0}, "on_each_pair's_order": {"agree": 18, "disagree": 0, "too_close_to_tell": 3}}, "LAK against r²SCAN": {"on_each_member's_sign": {"agree": 7, "disagree": 0}, "on_each_pair's_order": {"agree": 18, "disagree": 0, "too_close_to_tell": 3}, "mean_difference": 0.386, "mean_absolute_difference_as_percent_of_the_mean_size": 1.7, "mean_absolute_difference_in_changes_between_members_as_percent_of_their_mean_size": 1.3}, "HSE06 against r²SCAN": {"on_each_member's_sign": {"agree": 7, "disagree": 0}, "on_each_pair's_order": {"agree": 18, "disagree": 0, "too_close_to_tell": 3}, "mean_difference": 0.543, "mean_absolute_difference_as_percent_of_the_mean_size": 2.3, "mean_absolute_difference_in_changes_between_members_as_percent_of_their_mean_size": 2.6}, "semicore r²SCAN against r²SCAN": {"on_each_member's_sign": {"agree": 7, "disagree": 0}, "on_each_pair's_order": {"agree": 18, "disagree": 0, "too_close_to_tell": 3}, "mean_difference": 0.786, "mean_absolute_difference_as_percent_of_the_mean_size": 3.4, "mean_absolute_difference_in_changes_between_members_as_percent_of_their_mean_size": 4.7}}}, {"quantity": "the mean size of ¹⁷O's C_Q over a cell's atoms, in MHz", "methods_and_checks": ["Plane-wave PAW DFT in VASP 6.6.1, with the potentials In_d, Ga_d_GW, Zn, O and H, at 450 eV, in a periodic amorphous cell of about 72 metal atoms, made self-consistent at the one k-point (¼, ¼, ¼). Each run begins with a rough one in PBEsol, which in a charged cell gives a BRMIX warning, as it starts from neutral atoms. Every run is a single point at a structure that r²SCAN relaxed in our DFT code, in a cell that a learned potential had quenched. r²SCAN and LAK are meta-GGAs, and HSE06 is a screened hybrid. A quadrupole coupling, as NMR sees it, is C_Q = eQV_zz/h, where V_zz is the largest principal value in size of the electric field gradient at the nucleus, with the atoms at rest and no spin. η is that tensor's asymmetry, from 0 to 1, and near 1 the sign of C_Q means little. Q is 2.85783 for ²H, −25.58 for ¹⁷O, 772 for ¹¹⁵In, 107 for ⁷¹Ga and 122 for ⁶⁷Zn, in mb (Pyykkö, Mol. Phys. 116, 1328, 2018), the last good to 8%. The cores are frozen, so their polarisation is left out. Semicore r²SCAN frees the s and p shells under the metals' d shells, with their _sv_GW potentials at 520 eV. In, Ga and Zn count as bonded to O within 2.65, 2.35 and 2.5 Å, and to H within 2.45, 2.2 and 2.25, and H to O within 1.3. Against PySCF's r²SCAN with all electrons in 11 small molecules, the gradients at In, Ga and Zn were on average 10 to 12% too small with the usual potentials, and 2 to 4% with semicore ones, which free the next s and p shells. With either they were about 4% too small at O, and 3% too large at H. In four cells of amorphous InGaZnO₄, semicore potentials raised In's by 10%, Ga's by 9% and Zn's by 4%. No value here is corrected for that. In five defects' cells with the usual potentials, a cutoff of 600 eV or four k-points moved an element's in r²SCAN by under 1% on average. No larger cell was tried, and no second code has repeated a film. Against seven measured couplings of Zn, Ga and O in crystalline oxides and hydroxides, r²SCAN's median miss was 20%, which misses our bar of 15%, LAK's 20% and HSE06's 18%. r²SCAN's were 20 to 26% too small at three Ga, 43% at the one Zn, and up to 17% too large at three O. With semicore potentials, which we tried afterwards, its median miss was 18%. We found none at In or H, or in a film."], "members": [{"member": "cell 1", "r²SCAN": 3.6, "LAK": 3.37, "HSE06": 3.74, "semicore r²SCAN": 3.6}, {"member": "cell 2", "r²SCAN": 3.68, "LAK": 3.46, "HSE06": 3.81, "semicore r²SCAN": 3.68}, {"member": "cell 3", "r²SCAN": 3.67, "LAK": 3.43, "HSE06": 3.81, "semicore r²SCAN": 3.68}, {"member": "cell 4", "r²SCAN": 3.61, "LAK": 3.39, "HSE06": 3.74, "semicore r²SCAN": 3.62}, {"member": "cell 5", "r²SCAN": 3.62, "LAK": 3.39, "HSE06": 3.76, "semicore r²SCAN": 3.63}, {"member": "cell 6", "r²SCAN": 3.64, "LAK": 3.41, "HSE06": 3.77, "semicore r²SCAN": 3.64}, {"member": "cell 7", "r²SCAN": 3.87, "LAK": 3.63, "HSE06": 4.01, "semicore r²SCAN": 3.87}], "agreement": {"margin": 0.02, "all methods": {"on_each_member's_sign": {"agree": 7, "disagree": 0}, "on_each_pair's_order": {"agree": 14, "disagree": 0, "too_close_to_tell": 7}}, "LAK against r²SCAN": {"on_each_member's_sign": {"agree": 7, "disagree": 0}, "on_each_pair's_order": {"agree": 14, "disagree": 0, "too_close_to_tell": 7}, "mean_difference": -0.23, "mean_absolute_difference_as_percent_of_the_mean_size": 6.3, "mean_absolute_difference_in_changes_between_members_as_percent_of_their_mean_size": 10.0}, "HSE06 against r²SCAN": {"on_each_member's_sign": {"agree": 7, "disagree": 0}, "on_each_pair's_order": {"agree": 16, "disagree": 0, "too_close_to_tell": 5}, "mean_difference": 0.136, "mean_absolute_difference_as_percent_of_the_mean_size": 3.7, "mean_absolute_difference_in_changes_between_members_as_percent_of_their_mean_size": 6.0}, "semicore r²SCAN against r²SCAN": {"on_each_member's_sign": {"agree": 7, "disagree": 0}, "on_each_pair's_order": {"agree": 15, "disagree": 0, "too_close_to_tell": 6}, "mean_difference": 0.00429, "mean_absolute_difference_as_percent_of_the_mean_size": 0.1, "mean_absolute_difference_in_changes_between_members_as_percent_of_their_mean_size": 6.0}}}]}